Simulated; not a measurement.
{"formula": "LaNb2O6Cl", "space_group": "Pnma", "property": "lattice thermal conductivity", "of": {"temperature_K": 300}, "method": {"name": "harmonic phonons by finite displacements in r²SCAN", "program": "Our DFT code for the forces and phonopy 4.13 for the interpolation, with our own scripts for the force constants and sums", "known_error": "In our tests of r²SCAN, 11 of 136 crystals with a measured structure had an imaginary mode, and in 7 crystals whose lowest mode was at 20i to 73i cm⁻¹, VASP's lay within 9 cm⁻¹ of it."}, "notes": ["The remaining notes are on the crystal's structure and ground state.", "In a wide-gap oxide of Ti, V, Nb, Ta, Mo or W, the gap in r²SCAN is typically 0 to 15% below the measured edge of absorption, by our tests."], "caution": "Some of these results are doubtful; see the notes after them.", "structure": {"cell": {"a": 9.814, "b": 7.314, "c": 8.386}, "sites": [["La", "4c", 0.179, 0.25, 0.31], ["Nb", "4a", 0, 0, 0], ["Nb", "4c", 0.2627, 0.25, 0.7661], ["O", "4c", 0.1685, 0.25, 0.5861], ["O", "4c", 0.4957, 0.25, 0.4203], ["O", "8d", 0.1053, 0.5561, 0.1971], ["O", "8d", 0.1726, 0.0488, 0.884], ["Cl", "4c", 0.3944, 0.25, 0.0699]], "relaxed_in": "r²SCAN", "starting_structure": "a calculated one from the Materials Project"}, "values": {"conductivity_W_per_m_K": null}, "ground_state": {"method": "r²SCAN", "program": "our DFT code", "energy_above_hull_meV_per_atom": 5, "magnetic_order": "none"}, "notes_on_the_results": {"notes": ["No conductivity was calculated, since the Boltzmann equation needs every phonon to be real.", "There are imaginary modes at 3 of the 8 wavevectors that were calculated. The lowest calculated mode is 42i cm⁻¹ at Γ. It has 89% of its kinetic energy on Nb. Nb moves furthest. So the crystal would distort at 0 K, unless zero-point motion prevents it. Heat can make such a structure stable, which harmonic phonons can't show."]}, "run_times": {"this_property": ["Our DFT code, r²SCAN single point (40 atoms, 32 k-points): 80 s on 4 vCPUs (Intel Xeon).", "Our DFT code, r²SCAN single point, 153 runs: from 15 s (40 atoms, 32 k-points) to 2.0 min (80 atoms, 16 k-points) on 16 vCPUs, summing to 2.6 h.", "Our DFT code, r²SCAN DFPT permittivity and Born charges with their ground state (40 atoms, 16 k-points, further k-points of its own for the field's response): 86 s on 16 vCPUs (Intel Xeon).", "phonopy, phonon spectrum and thermal properties from given force constants (40 atoms): 10 s on 4 vCPUs (AMD EPYC).", "phonopy, phonon density of states from given force constants (40 atoms): 3 s on 4 vCPUs (AMD EPYC).", "Together these used 42 vCPU-hours."]}}